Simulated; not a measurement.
{"formula": "Rb2NaZnBi2", "space_group": "Ibam", "property": "electric field gradients and quadrupole couplings", "method": {"name": "r²SCAN+rVV10", "program": "dft", "known_error": "In our tests on 74 crystals, none a known magnet or with a U, 83 quadrupole couplings lay typically 10% from the measured ones, but small ones can be far off, and in four salts with nearly degenerate d orbitals Fe's Mössbauer splittings were mostly 1.6 to 3 times too large."}, "notes": ["The gradients are for atoms at rest. Vzz is the tensor's principal value of largest size. A coupling is the size of eQVzz/h, for the isotope's tabulated quadrupole moment Q (Stone, IAEA, INDC(NDS)-0833, 2021, and for Bi arXiv:2503.19488). The gradients are calculated with harder PAW data than usual, which can change the gradients at elements other than Bi by about a tenth.", "Spin–orbit coupling is left out, which can move the gradients at and beside Bi. In our tests it moved some heavy elements' by next to nothing, and Bi's in Bi₂Se₃ by over half.", "The gradients are those of the magnetic state, whose order, uneven filling of the orbitals or slight distortion can give a site a gradient or an asymmetry that the structure's symmetry forbids. Where it makes a site's atoms differ, the largest is given. An NQR line leaves out the hyperfine field of that order, which would split it."], "caution": "Some of these results are doubtful; see the notes after them.", "structure": {"cell": {"a": 7.322, "b": 16.378, "c": 7.15}, "sites": [["Rb", "8j", 0.2391, 0.1679, 0], ["Na", "4a", 0, 0, 0.25], ["Zn", "4b", 0.5, 0, 0.25], ["Bi", "8j", 0.2105, 0.4049, 0]], "relaxed_in": "r²SCAN+rVV10", "starting_structure": "a calculated one from the Alexandria database"}, "values": {"sites": {"Rb": {"Vzz_1e21_V_per_m2": -1.91, "asymmetry": 0.32, "isotope": "87Rb", "quadrupole_coupling_size_MHz": 6.17, "highest_NQR_line_MHz": 3.14}, "Na": {"Vzz_1e21_V_per_m2": 0.88, "asymmetry": 0.02, "isotope": "23Na", "quadrupole_coupling_size_MHz": 2.2, "highest_NQR_line_MHz": 1.1}, "Zn": {"Vzz_1e21_V_per_m2": 0.82, "asymmetry": 0.41, "isotope": "67Zn", "quadrupole_coupling_size_MHz": 2.41, "highest_NQR_line_MHz": 0.701}, "Bi": {"Vzz_1e21_V_per_m2": -22.2, "asymmetry": 0.53, "Vzz_axis": "at 89° to its shortest bond (to Zn)", "isotope": "209Bi", "quadrupole_coupling_size_MHz": 227, "highest_NQR_line_MHz": 36.9}}}, "ground_state": {"method": "r²SCAN+rVV10", "program": "dft", "energy_above_hull_meV_per_atom": 49, "magnetic_order": "ferromagnetic", "kind_of_order_is_decided_in_this_method": false}, "notes_on_the_results": {"notes": ["By Löwdin's projections, Bi's p orbital along the axis of Vzz holds 1.53 electrons, and the two across it 1.45 each on average. These counts move charge from anions to cations, so they compare only between sites with like neighbours, and to about 0.03 electron. In our tests an imbalance of under 0.2 electron followed the gradient poorly.", "At Rb, Na and Zn, a coarser mesh of k-points may change the gradient by up to a quarter, or by 0.04 × 10²¹ V/m² where it is small.", "The remaining notes are on the crystal's structure and ground state.", "The magnetic order is undecided, since a rougher run with opposed spins, which are slight within the atomic spheres, ended near or below parallel spins and wasn't followed up. DFT often gives a metal weak moments that the real one lacks, so this one's may not be real.", "The moments vanish in a run with spin–orbit coupling, so the magnetic order that is given may exist only without it."]}, "run_times": {"this_property": ["r²SCAN+rVV10 single point with electric field gradients, 2 runs (12 atoms, spin-polarised, 800 eV cutoff): 3.1 min (200 k-points) and 6.2 min (480 k-points) on 16 vCPUs (Intel Xeon).", "r²SCAN+rVV10 single point (12 atoms, 200 k-points, spin-polarised): 77 s on 16 vCPUs (Intel Xeon).", "Together these used 2.8 vCPU-hours."]}}